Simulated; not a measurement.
{"formula": "Rb2PrPuO6", "space_group": "Fm-3m", "property": "effective masses", "method": {"name": "r²SCAN without spin–orbit coupling or phonons, as the bare bands' conductivity masses, averaged over each edge's carriers at 300 K", "program": "Our DFT code and BoltzTraP2 26.3.1"}, "notes": ["The distance to the next band is the least at one k-point, among the states within 0.1 eV of the edge.", "The masses are averaged over magnetic domains.", "Real 4f levels, which are left out, can lie within the gap, and then take the place of a band edge.", "The moments are held in their order, which a real crystal may have lost at 300 K. Another order, even of nearly the same energy, can halve or double a heavy mass.", "In reality an actinide's 5f bands are much changed by spin–orbit coupling and by correlation, which are left out, so the figures for any edge that is made of them are only a rough guide.", "The remaining notes are on the crystal's structure and ground state.", "Pr is calculated as trivalent, with its 4f electrons held in the core, so their moment and levels are left out. Its PAW file is pslibrary's, regenerated with an added f projector that was set by agreement with VASP.", "A partly filled 5f shell has several states in r²SCAN, and a calculation can end in one that is up to 0.1 eV per atom above the lowest, with another gap and another ranking of the magnetic orders.", "r²SCAN puts the filled 5f levels of plutonium too high and the empty ones too low, so the real gap may be much wider than r²SCAN's, as it was by 1.5 to 2 eV in our tests of three dioxides.", "With spin–orbit coupling a gap in r²SCAN is usually too narrow, so it needn't be nearer the real one than the gap without.", "The ground state's values with spin–orbit coupling are our DFT code's without it, plus the changes that VASP finds in r²SCAN, since our DFT code can't add it with our PAW files that hold 4f electrons in the core.", "r²SCAN can choose the wrong magnetic order, or give one to a crystal that really has none."], "caution": "Some of these results are doubtful; see the notes after them.", "structure": {"cell": {"a": 8.784}, "sites": [["Rb", "8c", 0.25, 0.25, 0.25], ["Pr", "4a", 0, 0, 0], ["Pu", "4b", 0.5, 0.5, 0.5], ["O", "24e", 0.2714, 0, 0]], "relaxed_in": "r²SCAN", "starting_structure": "a calculated one from the Alexandria database"}, "values": {"electron_mass_mₑ": 11, "electron_density_of_states_mass_mₑ": 18, "effective_density_of_conduction_states_at_300_K_per_cm3": 1.9e+21, "distance_to_the_next_conduction_band_of_its_spin_eV": 0.0, "hole_mass_mₑ": 4.1, "hole_density_of_states_mass_mₑ": 25, "effective_density_of_valence_states_at_300_K_per_cm3": 3.2e+21, "distance_to_the_next_valence_band_of_its_spin_eV": 0.0}, "ground_state": {"method": "r²SCAN", "program": "our DFT code", "energy_above_hull_meV_per_atom": 0, "magnetic_order_without_4f_moments": "antiferromagnetic"}, "notes_on_the_results": {"notes": ["Two bands of one spin meet at the conduction bottom, to within 5 meV.", "The magnetic cell is twice as large as the crystal's primitive cell. That folds the bands, so the next band can be the same one, brought from another wavevector.", "The remaining notes are on the crystal's structure and ground state.", "Pr's filled 4f level can really lie above the anions' bands, and narrow the gap greatly. Pr is really tetravalent in oxides such as PrO₂, but is held trivalent here. By this crystal's formula, its anions need more than three electrons from each Pr, so it may really hold Pr⁴⁺, with another gap, a smaller volume and a lower energy.", "The ground state's moments on plutonium are the spins alone, without the orbital moments that spin–orbit coupling brings. The real moments on plutonium, and their order, may be quite different, or they may vanish.", "The ground state's band edges weren't searched for again with spin–orbit coupling, so its gap with that may be too wide."], "on_the_method": {"known_error": "We have no test on magnets or on bands as narrow as its electrons' and holes', whose masses depend strongly on the functional, and whose real carriers often hop as small polarons."}}, "run_times": {"this_property": ["Our DFT code, r²SCAN single point with band energies, 6 runs (20 atoms, 108 k-points, spin-polarised): from 14 s (bands at 1 k-point) to 1.7 min (bands at 320 k-points) on 16 vCPUs (Intel Xeon), summing to 6.7 min.", "BoltzTraP2, band interpolation and Boltzmann transport (20 atoms, 40 bands, 433 irreducible k-points): 13 s on 4 vCPUs (AMD EPYC).", "Together these used 1.8 vCPU-hours."]}}